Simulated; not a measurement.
{"material": "amorphous Zn₀.₈Sr₀.₂O₁ on GaN", "family": "amorphous insulators on GaN and silicon carbide", "design": {"channel": "GaN", "host": "Zn", "guest": "Sr", "share": 0.2, "nitrogen": 0}, "what": "one periodic stack of amorphous Zn₀.₈Sr₀.₂O₁ and GaN(0001), with two interfaces", "formula": "Ga120Sr14Zn56H18N120O79", "method": "Quenched from the melt with the learned potential PET-MAD, and partly relaxed in r²SCAN with the channel's inner planes held. The barriers use this stack's line-up, HSE06 edges for the channel, and dielectric-dependent PBE0 edges for the vibrating glass. The channel is two mirrored halves, whose backs are capped with hydrogen and face each other across a gap.", "check_against_measurements": {"summary": "Barriers for holes were compared with 18 photoemission values from three groups, mostly of simple oxides on GaN. A change of insulator within one group's values was 0.63 eV off, against 1.03 eV for predicting no change, but among the metal oxides alone it was hardly better than predicting no change. Barriers for electrons failed the same check (1.6 eV off, no better than no change), and oxynitrides, the interface's own dipole and the other properties are unchecked.", "properties": {"barrier for holes": {"bar": "missed, with an error in a change of 0.63 eV, where 0.5 was allowed and predicting no change gives 1.03", "least_change_taken_as_resolved": "0.65 eV"}}, "failed": {"barrier for electrons": "an error in a change of 1.63 eV, against a bar of 0.50 and 1.60 for predicting no change"}}, "known_limit": "Against 12 measured cases on GaN and SiC, ten of this method's conduction edges were within about 0.8 eV, as often high as low. MgO's was about 3 eV too low, and that of an oxide of Al and Ti 1.5 eV too high. So a change in the barrier for electrons between insulators was no better than predicting none.", "caveats": ["By our own rule, a cell is partly crystallised if its cations' strongest Bragg peak is over half a perfect crystal's. Glassy ones have 0.15 to 0.4 of it, and some lie between.", "The hybrid's gaps of these glasses can miss those of real films by about 2 eV either way. Silica's is 9.9 eV against a measured 8.9 (Afanas'ev and Stesmans, 2000), and MgO's barriers on GaN are 2.3 eV for holes and 0.1 for electrons, against a measured 1.2 and 2.8 (Supardan and colleagues, 2019)."], "against_photoemission": "This very pair wasn't compared. In the check's ZnO on GaN, the barrier for holes is 0.71 eV below one group's measured value. This design may miss by another amount.", "quench_ps": 14.7, "partly_crystallised": false, "strongest_bragg_peak_of_the_cations": 0.248, "barriers_ev": {"electrons": 0.126, "holes": 0.22}, "r2scan_gap_at_one_k_point_ev": 1.564, "largest_force_left_ev_angstrom": 0.077, "structure_from_learned_potential": {"lattice_angstrom": [[9.567, 5.524, 0.0], [-9.567, 5.524, 0.0], [0.0, 0.0, 50.561]], "sites_fractional": [["Ga", 0.0017, 0.5026, 0.5542], ["Ga", 0.1679, 0.8386, 0.5555], ["Ga", 0.0, 0.0031, 0.5531], ["Ga", 0.1676, 0.3368, 0.5527], ["Ga", 0.333, 0.6685, 0.5555], ["Ga", 0.336, 0.1691, 0.5533], ["Ga", 0.4986, 0.5009, 0.5552], ["Ga", 0.6642, 0.8345, 0.5553], ["Ga", 0.4979, 0.0018, 0.5548], ["Ga", 0.6695, 0.3369, 0.5566], ["Ga", 0.834, 0.6696, 0.5553], ["Ga", 0.8303, 0.1662, 0.552], ["N", 0.1671, 0.6713, 0.5426], ["N", 0.3322, 0.0003, 0.5417], ["N", 0.1675, 0.1687, 0.5414], ["N", 0.3351, 0.5041, 0.5418], ["N", 0.4992, 0.835, 0.5424], ["N", 0.5044, 0.3371, 0.5424], ["N", 0.6668, 0.6682, 0.5431], ["N", 0.8315, 0.9986, 0.5414], ["N", 0.6635, 0.1698, 0.5421], ["N", 0.8341, 0.5032, 0.5428], ["N", 0.0002, 0.8348, 0.5426], ["N", 0.9991, 0.3354, 0.5414], ["Ga", 0.1672, 0.6676, 0.5038], ["Ga", 0.333, 0.9995, 0.5034], ["Ga", 0.1669, 0.167, 0.503], ["Ga", 0.3343, 0.5011, 0.5034], ["Ga", 0.4999, 0.8334, 0.5038], ["Ga", 0.5014, 0.3341, 0.5038], ["Ga", 0.6666, 0.6668, 0.504], ["Ga", 0.8327, 0.999, 0.5031], ["Ga", 0.6653, 0.1672, 0.5035], ["Ga", 0.8329, 0.5001, 0.5039], ["Ga", 0.0002, 0.833, 0.5036], ["Ga", 0.9999, 0.334, 0.503], ["N", 0.0, 0.5, 0.4909], ["N", 0.1667, 0.8333, 0.4909], ["N", 0.0, 0.0, 0.4909], ["N", 0.1667, 0.3333, 0.4909], ["N", 0.3333, 0.6667, 0.4909], ["N", 0.3333, 0.1667, 0.4909], ["N", 0.5, 0.5, 0.4909], ["N", 0.6667, 0.8333, 0.4909], ["N", 0.5, 0.0, 0.4909], ["N", 0.6667, 0.3333, 0.4909], ["N", 0.8333, 0.6667, 0.4909], ["N", 0.8333, 0.1667, 0.4909], ["Ga", 0.0, 0.5, 0.4522], ["Ga", 0.1667, 0.8333, 0.4522], ["Ga", 0.0, 0.0, 0.4522], ["Ga", 0.1667, 0.3333, 0.4522], ["Ga", 0.3333, 0.6667, 0.4522], ["Ga", 0.3333, 0.1667, 0.4522], ["Ga", 0.5, 0.5, 0.4522], ["Ga", 0.6667, 0.8333, 0.4522], ["Ga", 0.5, 0.0, 0.4522], ["Ga", 0.6667, 0.3333, 0.4522], ["Ga", 0.8333, 0.6667, 0.4522], ["Ga", 0.8333, 0.1667, 0.4522], ["N", 0.1667, 0.6667, 0.4395], ["N", 0.3333, 1.0, 0.4395], ["N", 0.1667, 0.1667, 0.4395], ["N", 0.3333, 0.5, 0.4395], ["N", 0.5, 0.8333, 0.4395], ["N", 0.5, 0.3333, 0.4395], ["N", 0.6667, 0.6667, 0.4395], ["N", 0.8333, 1.0, 0.4395], ["N", 0.6667, 0.1667, 0.4395], ["N", 0.8333, 0.5, 0.4395], ["N", 0.0, 0.8333, 0.4395], ["N", 1.0, 0.3333, 0.4395], ["Ga", 0.1667, 0.6667, 0.4008], ["Ga", 0.3333, 1.0, 0.4008], ["Ga", 0.1667, 0.1667, 0.4008], ["Ga", 0.3333, 0.5, 0.4008], ["Ga", 0.5, 0.8333, 0.4008], ["Ga", 0.5, 0.3333, 0.4008], ["Ga", 0.6667, 0.6667, 0.4008], ["Ga", 0.8333, 1.0, 0.4008], ["Ga", 0.6667, 0.1667, 0.4008], ["Ga", 0.8333, 0.5, 0.4008], ["Ga", 0.0, 0.8333, 0.4008], ["Ga", 1.0, 0.3333, 0.4008], ["N", 0.0, 0.5, 0.3882], ["N", 0.1667, 0.8333, 0.3882], ["N", 0.0, 0.0, 0.3882], ["N", 0.1667, 0.3333, 0.3882], ["N", 0.3333, 0.6667, 0.3882], ["N", 0.3333, 0.1667, 0.3882], ["N", 0.5, 0.5, 0.3882], ["N", 0.6667, 0.8333, 0.3882], ["N", 0.5, 0.0, 0.3882], ["N", 0.6667, 0.3333, 0.3882], ["N", 0.8333, 0.6667, 0.3882], ["N", 0.8333, 0.1667, 0.3882], ["Ga", 0.0, 0.5, 0.3495], ["Ga", 0.1667, 0.8333, 0.3495], ["Ga", 0.0, 0.0, 0.3495], ["Ga", 0.1667, 0.3333, 0.3495], ["Ga", 0.3333, 0.6667, 0.3495], ["Ga", 0.3333, 0.1667, 0.3495], ["Ga", 0.5, 0.5, 0.3495], ["Ga", 0.6667, 0.8333, 0.3495], ["Ga", 0.5, 0.0, 0.3495], ["Ga", 0.6667, 0.3333, 0.3495], ["Ga", 0.8333, 0.6667, 0.3495], ["Ga", 0.8333, 0.1667, 0.3495], ["N", 0.1667, 0.6667, 0.3368], ["N", 0.3333, 1.0, 0.3368], ["N", 0.1667, 0.1667, 0.3368], ["N", 0.3333, 0.5, 0.3368], ["N", 0.5, 0.8333, 0.3368], ["N", 0.5, 0.3333, 0.3368], ["N", 0.6667, 0.6667, 0.3368], ["N", 0.8333, 1.0, 0.3368], ["N", 0.6667, 0.1667, 0.3368], ["N", 0.8333, 0.5, 0.3368], ["N", 0.0, 0.8333, 0.3368], ["N", 1.0, 0.3333, 0.3368], ["H", 0.3333, 1.0, 0.3166], ["H", 0.1667, 0.1667, 0.3166], ["H", 0.3333, 0.5, 0.3166], ["H", 0.5, 0.8333, 0.3166], ["H", 0.6667, 0.6667, 0.3166], ["H", 0.6667, 0.1667, 0.3166], ["H", 0.8333, 0.5, 0.3166], ["H", 0.0, 0.8333, 0.3166], ["H", 1.0, 0.3333, 0.3166], ["Ga", 0.9988, 0.501, 0.0011], ["Ga", 0.1674, 0.8312, 0.0021], ["Ga", 0.9981, 0.0017, 0.997], ["Ga", 0.1663, 0.3329, 0.9992], ["Ga", 0.3339, 0.6661, 0.0013], ["Ga", 0.3309, 0.1625, 0.9994], ["Ga", 0.4982, 0.4962, 0.9999], ["Ga", 0.6655, 0.8314, 0.999], ["Ga", 0.5011, 0.9996, 0.0008], ["Ga", 0.6639, 0.3314, 0.002], ["Ga", 0.8321, 0.6693, 0.0009], ["Ga", 0.8326, 0.1695, 0.9975], ["N", 0.1667, 0.664, 0.0137], ["N", 0.3349, 0.0005, 0.0131], ["N", 0.1658, 0.1657, 0.0117], ["N", 0.3334, 0.4985, 0.0126], ["N", 0.5005, 0.8331, 0.0129], ["N", 0.4953, 0.3298, 0.0128], ["N", 0.6625, 0.6648, 0.0127], ["N", 0.8319, 0.0016, 0.0108], ["N", 0.6677, 0.1659, 0.0129], ["N", 0.8316, 0.5005, 0.0131], ["N", 0.0003, 0.8365, 0.0125], ["N", 0.9986, 0.3321, 0.0118], ["Ga", 0.1668, 0.6662, 0.052], ["Ga", 0.334, 0.0008, 0.0516], ["Ga", 0.1663, 0.1661, 0.0506], ["Ga", 0.3333, 0.4994, 0.0513], ["Ga", 0.5006, 0.8335, 0.0514], ["Ga", 0.4989, 0.3328, 0.0515], ["Ga", 0.6657, 0.6666, 0.0513], ["Ga", 0.8337, 0.0006, 0.0502], ["Ga", 0.6677, 0.1663, 0.0514], ["Ga", 0.8334, 0.5005, 0.0516], ["Ga", 0.9998, 0.8345, 0.0511], ["Ga", 0.9997, 0.3325, 0.0508], ["N", 0.0, 0.5, 0.064], ["N", 0.1667, 0.8333, 0.064], ["N", 0.0, 0.0, 0.064], ["N", 0.1667, 0.3333, 0.064], ["N", 0.3333, 0.6667, 0.064], ["N", 0.3333, 0.1667, 0.064], ["N", 0.5, 0.5, 0.064], ["N", 0.6667, 0.8333, 0.064], ["N", 0.5, 0.0, 0.064], ["N", 0.6667, 0.3333, 0.064], ["N", 0.8333, 0.6667, 0.064], ["N", 0.8333, 0.1667, 0.064], ["Ga", 0.0, 0.5, 0.1027], ["Ga", 0.1667, 0.8333, 0.1027], ["Ga", 0.0, 0.0, 0.1027], ["Ga", 0.1667, 0.3333, 0.1027], ["Ga", 0.3333, 0.6667, 0.1027], ["Ga", 0.3333, 0.1667, 0.1027], ["Ga", 0.5, 0.5, 0.1027], ["Ga", 0.6667, 0.8333, 0.1027], ["Ga", 0.5, 0.0, 0.1027], ["Ga", 0.6667, 0.3333, 0.1027], ["Ga", 0.8333, 0.6667, 0.1027], ["Ga", 0.8333, 0.1667, 0.1027], ["N", 0.1667, 0.6667, 0.1154], ["N", 0.3333, 1.0, 0.1154], ["N", 0.1667, 0.1667, 0.1154], ["N", 0.3333, 0.5, 0.1154], ["N", 0.5, 0.8333, 0.1154], ["N", 0.5, 0.3333, 0.1154], ["N", 0.6667, 0.6667, 0.1154], ["N", 0.8333, 1.0, 0.1154], ["N", 0.6667, 0.1667, 0.1154], ["N", 0.8333, 0.5, 0.1154], ["N", 0.0, 0.8333, 0.1154], ["N", 1.0, 0.3333, 0.1154], ["Ga", 0.1667, 0.6667, 0.1541], ["Ga", 0.3333, 1.0, 0.1541], ["Ga", 0.1667, 0.1667, 0.1541], ["Ga", 0.3333, 0.5, 0.1541], ["Ga", 0.5, 0.8333, 0.1541], ["Ga", 0.5, 0.3333, 0.1541], ["Ga", 0.6667, 0.6667, 0.1541], ["Ga", 0.8333, 1.0, 0.1541], ["Ga", 0.6667, 0.1667, 0.1541], ["Ga", 0.8333, 0.5, 0.1541], ["Ga", 0.0, 0.8333, 0.1541], ["Ga", 1.0, 0.3333, 0.1541], ["N", 0.0, 0.5, 0.1668], ["N", 0.1667, 0.8333, 0.1668], ["N", 0.0, 0.0, 0.1668], ["N", 0.1667, 0.3333, 0.1668], ["N", 0.3333, 0.6667, 0.1668], ["N", 0.3333, 0.1667, 0.1668], ["N", 0.5, 0.5, 0.1668], ["N", 0.6667, 0.8333, 0.1668], ["N", 0.5, 0.0, 0.1668], ["N", 0.6667, 0.3333, 0.1668], ["N", 0.8333, 0.6667, 0.1668], ["N", 0.8333, 0.1667, 0.1668], ["Ga", 0.0, 0.5, 0.2055], ["Ga", 0.1667, 0.8333, 0.2055], ["Ga", 0.0, 0.0, 0.2055], ["Ga", 0.1667, 0.3333, 0.2055], ["Ga", 0.3333, 0.6667, 0.2055], ["Ga", 0.3333, 0.1667, 0.2055], ["Ga", 0.5, 0.5, 0.2055], ["Ga", 0.6667, 0.8333, 0.2055], ["Ga", 0.5, 0.0, 0.2055], ["Ga", 0.6667, 0.3333, 0.2055], ["Ga", 0.8333, 0.6667, 0.2055], ["Ga", 0.8333, 0.1667, 0.2055], ["N", 0.1667, 0.6667, 0.2181], ["N", 0.3333, 1.0, 0.2181], ["N", 0.1667, 0.1667, 0.2181], ["N", 0.3333, 0.5, 0.2181], ["N", 0.5, 0.8333, 0.2181], ["N", 0.5, 0.3333, 0.2181], ["N", 0.6667, 0.6667, 0.2181], ["N", 0.8333, 1.0, 0.2181], ["N", 0.6667, 0.1667, 0.2181], ["N", 0.8333, 0.5, 0.2181], ["N", 0.0, 0.8333, 0.2181], ["N", 1.0, 0.3333, 0.2181], ["H", 0.3333, 1.0, 0.2383], ["H", 0.1667, 0.1667, 0.2383], ["H", 0.3333, 0.5, 0.2383], ["H", 0.5, 0.8333, 0.2383], ["H", 0.6667, 0.6667, 0.2383], ["H", 0.6667, 0.1667, 0.2383], ["H", 0.8333, 0.5, 0.2383], ["H", 0.0, 0.8333, 0.2383], ["H", 1.0, 0.3333, 0.2383], ["O", 0.1671, 0.3385, 0.5891], ["Zn", 0.8513, 0.3291, 0.6076], ["Sr", 0.9057, 0.6695, 0.7262], ["O", 0.6163, 0.7323, 0.7882], ["Sr", 0.4915, 0.6619, 0.6273], ["Zn", 0.9394, 0.6517, 0.6682], ["O", 0.2201, 0.4257, 0.8611], ["O", 0.7642, 0.227, 0.7783], ["Zn", 0.3147, 0.6165, 0.8433], ["O", 0.8294, 0.9217, 0.6408], ["O", 0.2542, 0.2737, 0.9102], ["O", 0.1496, 0.1852, 0.727], ["O", 0.4028, 0.3545, 0.7696], ["O", 0.4116, 0.8279, 0.7547], ["Zn", 0.8421, 0.9417, 0.8716], ["Zn", 0.7282, 0.7436, 0.7579], ["Zn", 0.1027, 0.6125, 0.8207], ["Zn", 0.1707, 0.0328, 0.6076], ["Zn", 0.449, 0.5753, 0.724], ["Zn", 0.9815, 0.6678, 0.9477], ["O", 0.9988, 0.007, 0.5904], ["O", 0.7782, 0.7424, 0.8737], ["Zn", 0.6016, 0.1228, 0.8321], ["O", 0.5738, 0.1725, 0.9117], ["O", 0.7047, 0.5474, 0.7569], ["O", 0.2276, 0.6766, 0.6981], ["Zn", 0.5834, 0.6119, 0.8759], ["Zn", 0.952, 0.9423, 0.6691], ["Sr", 0.8343, 0.8314, 0.9266], ["O", 0.9874, 0.4146, 0.827], ["Sr", 0.6889, 0.2471, 0.6947], ["O", 0.1771, 0.8238, 0.966], ["O", 0.0047, 0.0123, 0.9607], ["Zn", 0.5413, 0.5259, 0.7861], ["O", 0.1407, 0.494, 0.9123], ["Zn", 0.4813, 0.791, 0.79], ["Zn", 0.6753, 0.4987, 0.9494], ["Zn", 0.6168, 0.5002, 0.6787], ["Zn", 0.3297, 0.833, 0.6079], ["Zn", 0.5302, 0.3548, 0.8325], ["O", 0.666, 0.0878, 0.6407], ["O", 0.4707, 0.1375, 0.669], ["Zn", 0.1108, 0.5311, 0.7228], ["O", 0.095, 0.1908, 0.7808], ["Zn", 0.8534, 0.2411, 0.7479], ["Zn", 0.3846, 0.811, 0.7171], ["O", 0.0087, 0.7149, 0.8094], ["Zn", 0.0196, 0.3739, 0.8628], ["O", 0.9973, 0.1423, 0.674], ["O", 0.5161, 0.9593, 0.8111], ["O", 0.6515, 0.325, 0.9655], ["O", 0.0561, 0.6464, 0.6423], ["O", 0.6881, 0.9488, 0.9101], ["Sr", 0.8046, 0.7569, 0.8237], ["O", 0.5547, 0.9578, 0.7007], ["Zn", 0.8317, 0.8445, 0.6076], ["Zn", 0.4178, 0.0204, 0.8929], ["O", 0.4766, 0.4366, 0.7055], ["O", 0.2454, 0.4986, 0.6437], ["O", 0.3394, 0.6673, 0.9641], ["O", 0.814, 0.4987, 0.9244], ["Zn", 0.669, 0.5106, 0.6091], ["Zn", 0.4995, 0.7973, 0.8963], ["Zn", 0.7034, 0.1096, 0.8918], ["Zn", 0.5975, 0.8947, 0.8413], ["O", 0.3859, 0.8142, 0.6431], ["Zn", 0.6814, 0.9216, 0.7197], ["Zn", 0.4932, 0.975, 0.6651], ["Sr", 0.0058, 0.2183, 0.9252], ["O", 0.5069, 0.4164, 0.8688], ["O", 0.6329, 0.7349, 0.7245], ["O", 0.3403, 0.1699, 0.5894], ["O", 0.8209, 0.1818, 0.9599], ["O", 0.936, 0.8525, 0.7595], ["Zn", 0.29, 0.4669, 0.8999], ["Zn", 0.1679, 0.0812, 0.8941], ["O", 0.3309, 0.2144, 0.8287], ["O", 0.7984, 0.9789, 0.8371], ["O", 0.873, 0.2802, 0.887], ["O", 0.9994, 0.5087, 0.9641], ["Zn", 0.2207, 0.6543, 0.6603], ["Zn", 0.1671, 0.5124, 0.9493], ["Zn", 0.6569, 0.0006, 0.6064], ["Zn", 0.3219, 0.3141, 0.9464], ["Zn", 0.0095, 0.0464, 0.7524], ["O", 0.6936, 0.355, 0.5942], ["Zn", 0.1373, 0.3004, 0.6513], ["O", 0.6544, 0.8243, 0.9623], ["O", 0.8232, 0.6721, 0.9648], ["Zn", 0.0841, 0.8236, 0.7774], ["O", 0.8399, 0.6786, 0.5935], ["Zn", 0.5513, 0.3886, 0.7404], ["O", 0.9667, 0.2824, 0.6309], ["Zn", 0.2618, 0.1784, 0.7923], ["O", 0.321, 0.6656, 0.5918], ["O", 0.6494, 0.5229, 0.8147], ["O", 0.2151, 0.1914, 0.6332], ["O", 0.4936, 0.491, 0.5919], ["O", 0.2096, 0.7098, 0.8515], ["Sr", 0.4925, 0.0701, 0.7671], ["O", 0.7886, 0.5052, 0.6876], ["O", 0.4799, 0.617, 0.9103], ["Zn", 0.0067, 0.2054, 0.7095], ["O", 0.3655, 0.8411, 0.9114], ["O", 0.2541, 0.0011, 0.7837], ["Zn", 0.1462, 0.9698, 0.9492], ["Zn", 0.8242, 0.3555, 0.9467], ["Zn", 0.4961, 0.6531, 0.9479], ["O", 0.5523, 0.016, 0.8652], ["O", 0.1678, 0.8524, 0.5936], ["O", 0.822, 0.1576, 0.5881], ["Sr", 0.1307, 0.7059, 0.8943], ["O", 0.5048, 0.9985, 0.9637], ["Zn", 0.6673, 0.9955, 0.947], ["O", 0.5271, 0.216, 0.7287], ["O", 0.2541, 0.9986, 0.8769], ["O", 0.0049, 0.505, 0.5912], ["Sr", 0.7032, 0.3817, 0.8836], ["O", 0.4973, 0.4834, 0.9618], ["O", 0.4911, 0.998, 0.5914], ["Sr", 0.2711, 0.9361, 0.8319], ["O", 0.2928, 0.645, 0.8033], ["Zn", 0.8385, 0.103, 0.6505], ["Zn", 0.1623, 0.496, 0.6092], ["O", 0.0718, 0.6375, 0.753], ["O", 0.0502, 0.8254, 0.9225], ["Sr", 0.505, 0.1823, 0.6235], ["Zn", 0.0079, 0.672, 0.6079], ["O", 0.9824, 0.0406, 0.8959], ["O", 0.9904, 0.8233, 0.6866], ["O", 0.6002, 0.523, 0.6425], ["Sr", 0.8142, 0.4574, 0.7962], ["O", 0.2712, 0.5169, 0.7409], ["O", 0.6767, 0.3069, 0.835], ["Zn", 0.3266, 0.3288, 0.6059], ["Zn", 0.2396, 0.6492, 0.767], ["Sr", 0.3294, 0.1763, 0.6997], ["O", 0.8489, 0.0673, 0.7343], ["Zn", 0.9978, 0.1735, 0.6037], ["Zn", 0.3126, 0.3199, 0.8573], ["O", 0.4988, 0.7191, 0.8591], ["O", 0.1777, 0.348, 0.9627], ["Zn", 0.5038, 0.1615, 0.9468], ["O", 0.329, 0.1493, 0.9612], ["Zn", 0.2275, 0.3344, 0.7545], ["Zn", 0.3385, 0.833, 0.9486], ["O", 0.9497, 0.3458, 0.7176], ["O", 0.6632, 0.8376, 0.5922], ["Sr", 0.9166, 0.1876, 0.8087]]}, "structure_after_r2scan": {"lattice_angstrom": [[9.567, 5.524, 0.0], [-9.567, 5.524, 0.0], [0.0, 0.0, 50.561]], "sites_fractional": [["Ga", 0.0016, 0.5008, 0.5544], ["Ga", 0.1674, 0.8369, 0.5559], ["Ga", 0.9993, 0.0011, 0.5536], ["Ga", 0.1674, 0.3351, 0.553], ["Ga", 0.3331, 0.6667, 0.5558], ["Ga", 0.3364, 0.168, 0.5539], ["Ga", 0.4979, 0.4997, 0.5555], ["Ga", 0.6635, 0.8327, 0.5556], ["Ga", 0.4972, 0.0004, 0.5552], ["Ga", 0.6694, 0.335, 0.5568], ["Ga", 0.8334, 0.6677, 0.5557], ["Ga", 0.8298, 0.1644, 0.5522], ["N", 0.1671, 0.6701, 0.5428], ["N", 0.3315, 0.9991, 0.542], ["N", 0.1674, 0.167, 0.5417], ["N", 0.3344, 0.5023, 0.5419], ["N", 0.4988, 0.8339, 0.5425], ["N", 0.5044, 0.336, 0.5426], ["N", 0.6667, 0.6669, 0.5432], ["N", 0.8312, 0.997, 0.5415], ["N", 0.663, 0.168, 0.5422], ["N", 0.834, 0.5019, 0.5429], ["N", 0.9998, 0.8332, 0.5428], ["N", 0.9989, 0.3337, 0.5415], ["Ga", 0.1672, 0.6676, 0.504], ["Ga", 0.333, 0.9994, 0.5036], ["Ga", 0.1669, 0.1667, 0.5033], ["Ga", 0.3342, 0.501, 0.5035], ["Ga", 0.4998, 0.8334, 0.504], ["Ga", 0.5013, 0.3341, 0.504], ["Ga", 0.6667, 0.6668, 0.5041], ["Ga", 0.8327, 0.9989, 0.5032], ["Ga", 0.6652, 0.1671, 0.5036], ["Ga", 0.833, 0.5, 0.504], ["Ga", 0.0002, 0.8328, 0.5038], ["Ga", 0.0001, 0.3338, 0.5031], ["N", 0.0, 0.5, 0.4909], ["N", 0.1667, 0.8333, 0.4909], ["N", 0.0, 0.0, 0.4909], ["N", 0.1667, 0.3333, 0.4909], ["N", 0.3333, 0.6667, 0.4909], ["N", 0.3333, 0.1667, 0.4909], ["N", 0.5, 0.5, 0.4909], ["N", 0.6667, 0.8333, 0.4909], ["N", 0.5, 0.0, 0.4909], ["N", 0.6667, 0.3333, 0.4909], ["N", 0.8333, 0.6667, 0.4909], ["N", 0.8333, 0.1667, 0.4909], ["Ga", 0.0, 0.5, 0.4522], ["Ga", 0.1667, 0.8333, 0.4522], ["Ga", 0.0, 0.0, 0.4522], ["Ga", 0.1667, 0.3333, 0.4522], ["Ga", 0.3333, 0.6667, 0.4522], ["Ga", 0.3333, 0.1667, 0.4522], ["Ga", 0.5, 0.5, 0.4522], ["Ga", 0.6667, 0.8333, 0.4522], ["Ga", 0.5, 0.0, 0.4522], ["Ga", 0.6667, 0.3333, 0.4522], ["Ga", 0.8333, 0.6667, 0.4522], ["Ga", 0.8333, 0.1667, 0.4522], ["N", 0.1667, 0.6667, 0.4395], ["N", 0.3333, 1.0, 0.4395], ["N", 0.1667, 0.1667, 0.4395], ["N", 0.3333, 0.5, 0.4395], ["N", 0.5, 0.8333, 0.4395], ["N", 0.5, 0.3333, 0.4395], ["N", 0.6667, 0.6667, 0.4395], ["N", 0.8333, 1.0, 0.4395], ["N", 0.6667, 0.1667, 0.4395], ["N", 0.8333, 0.5, 0.4395], ["N", 0.0, 0.8333, 0.4395], ["N", 1.0, 0.3333, 0.4395], ["Ga", 0.1667, 0.6667, 0.4008], ["Ga", 0.3333, 1.0, 0.4008], ["Ga", 0.1667, 0.1667, 0.4008], ["Ga", 0.3333, 0.5, 0.4008], ["Ga", 0.5, 0.8333, 0.4008], ["Ga", 0.5, 0.3333, 0.4008], ["Ga", 0.6667, 0.6667, 0.4008], ["Ga", 0.8333, 1.0, 0.4008], ["Ga", 0.6667, 0.1667, 0.4008], ["Ga", 0.8333, 0.5, 0.4008], ["Ga", 0.0, 0.8333, 0.4008], ["Ga", 1.0, 0.3333, 0.4008], ["N", 0.0, 0.5, 0.3882], ["N", 0.1667, 0.8333, 0.3882], ["N", 0.0, 0.0, 0.3882], ["N", 0.1667, 0.3333, 0.3882], ["N", 0.3333, 0.6667, 0.3882], ["N", 0.3333, 0.1667, 0.3882], ["N", 0.5, 0.5, 0.3882], ["N", 0.6667, 0.8333, 0.3882], ["N", 0.5, 0.0, 0.3882], ["N", 0.6667, 0.3333, 0.3882], ["N", 0.8333, 0.6667, 0.3882], ["N", 0.8333, 0.1667, 0.3882], ["Ga", 0.0, 0.5, 0.3495], ["Ga", 0.1667, 0.8333, 0.3495], ["Ga", 0.0, 0.0, 0.3495], ["Ga", 0.1667, 0.3333, 0.3495], ["Ga", 0.3333, 0.6667, 0.3495], ["Ga", 0.3333, 0.1667, 0.3495], ["Ga", 0.5, 0.5, 0.3495], ["Ga", 0.6667, 0.8333, 0.3495], ["Ga", 0.5, 0.0, 0.3495], ["Ga", 0.6667, 0.3333, 0.3495], ["Ga", 0.8333, 0.6667, 0.3495], ["Ga", 0.8333, 0.1667, 0.3495], ["N", 0.1667, 0.6667, 0.3368], ["N", 0.3333, 1.0, 0.3368], ["N", 0.1667, 0.1667, 0.3368], ["N", 0.3333, 0.5, 0.3368], ["N", 0.5, 0.8333, 0.3368], ["N", 0.5, 0.3333, 0.3368], ["N", 0.6667, 0.6667, 0.3368], ["N", 0.8333, 1.0, 0.3368], ["N", 0.6667, 0.1667, 0.3368], ["N", 0.8333, 0.5, 0.3368], ["N", 0.0, 0.8333, 0.3368], ["N", 1.0, 0.3333, 0.3368], ["H", 0.3333, 1.0, 0.3166], ["H", 0.1667, 0.1667, 0.3166], ["H", 0.3333, 0.5, 0.3166], ["H", 0.5, 0.8333, 0.3166], ["H", 0.6667, 0.6667, 0.3166], ["H", 0.6667, 0.1667, 0.3166], ["H", 0.8333, 0.5, 0.3166], ["H", 0.0, 0.8333, 0.3166], ["H", 1.0, 0.3333, 0.3166], ["Ga", 0.9999, 0.5009, 0.001], ["Ga", 0.1682, 0.831, 0.0021], ["Ga", 0.9989, 0.0015, 0.9971], ["Ga", 0.1672, 0.3325, 0.9992], ["Ga", 0.3349, 0.6659, 0.0013], ["Ga", 0.3318, 0.1623, 0.9994], ["Ga", 0.4992, 0.4961, 1.0], ["Ga", 0.6663, 0.8313, 0.9992], ["Ga", 0.5019, 0.9996, 0.001], ["Ga", 0.665, 0.3312, 0.0019], ["Ga", 0.833, 0.6694, 0.0008], ["Ga", 0.8336, 0.1693, 0.9976], ["N", 0.1676, 0.6639, 0.0138], ["N", 0.3356, 0.0004, 0.0132], ["N", 0.1669, 0.1656, 0.0118], ["N", 0.3344, 0.4984, 0.0127], ["N", 0.5012, 0.833, 0.013], ["N", 0.4964, 0.3297, 0.0128], ["N", 0.6635, 0.6646, 0.0128], ["N", 0.8328, 0.0016, 0.011], ["N", 0.6688, 0.166, 0.013], ["N", 0.8327, 0.5005, 0.0131], ["N", 0.0013, 0.8363, 0.0125], ["N", 0.9997, 0.3322, 0.0119], ["Ga", 0.1668, 0.6661, 0.0519], ["Ga", 0.3341, 0.0008, 0.0515], ["Ga", 0.1664, 0.1662, 0.0505], ["Ga", 0.3334, 0.4994, 0.0512], ["Ga", 0.5006, 0.8334, 0.0514], ["Ga", 0.4988, 0.3327, 0.0514], ["Ga", 0.6659, 0.6665, 0.0512], ["Ga", 0.8337, 0.0007, 0.0502], ["Ga", 0.6677, 0.1663, 0.0513], ["Ga", 0.8336, 0.5005, 0.0515], ["Ga", 1.0, 0.8346, 0.051], ["Ga", 0.9997, 0.3325, 0.0508], ["N", 0.0, 0.5, 0.064], ["N", 0.1667, 0.8333, 0.064], ["N", 0.0, 0.0, 0.064], ["N", 0.1667, 0.3333, 0.064], ["N", 0.3333, 0.6667, 0.064], ["N", 0.3333, 0.1667, 0.064], ["N", 0.5, 0.5, 0.064], ["N", 0.6667, 0.8333, 0.064], ["N", 0.5, 0.0, 0.064], ["N", 0.6667, 0.3333, 0.064], ["N", 0.8333, 0.6667, 0.064], ["N", 0.8333, 0.1667, 0.064], ["Ga", 0.0, 0.5, 0.1027], ["Ga", 0.1667, 0.8333, 0.1027], ["Ga", 0.0, 0.0, 0.1027], ["Ga", 0.1667, 0.3333, 0.1027], ["Ga", 0.3333, 0.6667, 0.1027], ["Ga", 0.3333, 0.1667, 0.1027], ["Ga", 0.5, 0.5, 0.1027], ["Ga", 0.6667, 0.8333, 0.1027], ["Ga", 0.5, 0.0, 0.1027], ["Ga", 0.6667, 0.3333, 0.1027], ["Ga", 0.8333, 0.6667, 0.1027], ["Ga", 0.8333, 0.1667, 0.1027], ["N", 0.1667, 0.6667, 0.1154], ["N", 0.3333, 1.0, 0.1154], ["N", 0.1667, 0.1667, 0.1154], ["N", 0.3333, 0.5, 0.1154], ["N", 0.5, 0.8333, 0.1154], ["N", 0.5, 0.3333, 0.1154], ["N", 0.6667, 0.6667, 0.1154], ["N", 0.8333, 1.0, 0.1154], ["N", 0.6667, 0.1667, 0.1154], ["N", 0.8333, 0.5, 0.1154], ["N", 0.0, 0.8333, 0.1154], ["N", 1.0, 0.3333, 0.1154], ["Ga", 0.1667, 0.6667, 0.1541], ["Ga", 0.3333, 1.0, 0.1541], ["Ga", 0.1667, 0.1667, 0.1541], ["Ga", 0.3333, 0.5, 0.1541], ["Ga", 0.5, 0.8333, 0.1541], ["Ga", 0.5, 0.3333, 0.1541], ["Ga", 0.6667, 0.6667, 0.1541], ["Ga", 0.8333, 1.0, 0.1541], ["Ga", 0.6667, 0.1667, 0.1541], ["Ga", 0.8333, 0.5, 0.1541], ["Ga", 0.0, 0.8333, 0.1541], ["Ga", 1.0, 0.3333, 0.1541], ["N", 0.0, 0.5, 0.1668], ["N", 0.1667, 0.8333, 0.1668], ["N", 0.0, 0.0, 0.1668], ["N", 0.1667, 0.3333, 0.1668], ["N", 0.3333, 0.6667, 0.1668], ["N", 0.3333, 0.1667, 0.1668], ["N", 0.5, 0.5, 0.1668], ["N", 0.6667, 0.8333, 0.1668], ["N", 0.5, 0.0, 0.1668], ["N", 0.6667, 0.3333, 0.1668], ["N", 0.8333, 0.6667, 0.1668], ["N", 0.8333, 0.1667, 0.1668], ["Ga", 0.0, 0.5, 0.2055], ["Ga", 0.1667, 0.8333, 0.2055], ["Ga", 0.0, 0.0, 0.2055], ["Ga", 0.1667, 0.3333, 0.2055], ["Ga", 0.3333, 0.6667, 0.2055], ["Ga", 0.3333, 0.1667, 0.2055], ["Ga", 0.5, 0.5, 0.2055], ["Ga", 0.6667, 0.8333, 0.2055], ["Ga", 0.5, 0.0, 0.2055], ["Ga", 0.6667, 0.3333, 0.2055], ["Ga", 0.8333, 0.6667, 0.2055], ["Ga", 0.8333, 0.1667, 0.2055], ["N", 0.1667, 0.6667, 0.2181], ["N", 0.3333, 1.0, 0.2181], ["N", 0.1667, 0.1667, 0.2181], ["N", 0.3333, 0.5, 0.2181], ["N", 0.5, 0.8333, 0.2181], ["N", 0.5, 0.3333, 0.2181], ["N", 0.6667, 0.6667, 0.2181], ["N", 0.8333, 1.0, 0.2181], ["N", 0.6667, 0.1667, 0.2181], ["N", 0.8333, 0.5, 0.2181], ["N", 0.0, 0.8333, 0.2181], ["N", 1.0, 0.3333, 0.2181], ["H", 0.3333, 1.0, 0.2383], ["H", 0.1667, 0.1667, 0.2383], ["H", 0.3333, 0.5, 0.2383], ["H", 0.5, 0.8333, 0.2383], ["H", 0.6667, 0.6667, 0.2383], ["H", 0.6667, 0.1667, 0.2383], ["H", 0.8333, 0.5, 0.2383], ["H", 0.0, 0.8333, 0.2383], ["H", 1.0, 0.3333, 0.2383], ["O", 0.1663, 0.3349, 0.5895], ["Zn", 0.8521, 0.3256, 0.6079], ["Sr", 0.8967, 0.6515, 0.7264], ["O", 0.6101, 0.7199, 0.7882], ["Sr", 0.4924, 0.6568, 0.6285], ["Zn", 0.9256, 0.632, 0.6681], ["O", 0.2211, 0.4185, 0.8617], ["O", 0.758, 0.2154, 0.7793], ["Zn", 0.313, 0.6068, 0.8431], ["O", 0.8128, 0.8988, 0.6423], ["O", 0.2555, 0.2687, 0.9102], ["O", 0.1399, 0.1663, 0.7274], ["O", 0.396, 0.3417, 0.7704], ["O", 0.4039, 0.8139, 0.7549], ["Zn", 0.8469, 0.9381, 0.8706], ["Zn", 0.7184, 0.7288, 0.7574], ["Zn", 0.0976, 0.6027, 0.8211], ["Zn", 0.1705, 0.03, 0.6078], ["Zn", 0.4368, 0.5586, 0.7242], ["Zn", 0.9819, 0.666, 0.9472], ["O", 0.9965, 0.0027, 0.5909], ["O", 0.7795, 0.7388, 0.8733], ["Zn", 0.5987, 0.114, 0.8315], ["O", 0.5752, 0.1707, 0.9116], ["O", 0.6957, 0.5326, 0.7572], ["O", 0.2191, 0.6592, 0.6983], ["Zn", 0.5848, 0.6067, 0.8753], ["Zn", 0.943, 0.9266, 0.67], ["Sr", 0.8341, 0.8286, 0.926], ["O", 0.9834, 0.4066, 0.8284], ["Sr", 0.6809, 0.2301, 0.6957], ["O", 0.178, 0.8232, 0.9661], ["O", 0.0052, 0.0107, 0.9609], ["Zn", 0.5361, 0.5135, 0.7866], ["O", 0.1445, 0.4916, 0.9121], ["Zn", 0.4758, 0.7794, 0.7899], ["Zn", 0.6762, 0.4973, 0.9492], ["Zn", 0.6021, 0.4768, 0.6787], ["Zn", 0.3301, 0.8291, 0.6081], ["Zn", 0.5271, 0.3457, 0.8331], ["O", 0.6598, 0.0763, 0.6414], ["O", 0.4638, 0.1251, 0.6696], ["Zn", 0.1019, 0.5134, 0.723], ["O", 0.0886, 0.175, 0.7814], ["Zn", 0.8443, 0.2232, 0.7486], ["Zn", 0.376, 0.7941, 0.7174], ["O", 0.0039, 0.7046, 0.8098], ["Zn", 0.0225, 0.3721, 0.8642], ["O", 0.9897, 0.126, 0.6741], ["O", 0.5083, 0.9468, 0.8116], ["O", 0.6536, 0.3243, 0.9656], ["O", 0.0445, 0.6276, 0.6426], ["O", 0.6908, 0.9469, 0.9107], ["Sr", 0.8034, 0.7511, 0.8223], ["O", 0.5447, 0.9428, 0.7009], ["Zn", 0.8298, 0.8411, 0.6079], ["Zn", 0.4223, 0.0172, 0.8926], ["O", 0.4648, 0.4198, 0.706], ["O", 0.2425, 0.4882, 0.6438], ["O", 0.3403, 0.6665, 0.9643], ["O", 0.8156, 0.4983, 0.9245], ["Zn", 0.6664, 0.5057, 0.6087], ["Zn", 0.5043, 0.7949, 0.8963], ["Zn", 0.7076, 0.1067, 0.8917], ["Zn", 0.595, 0.8858, 0.8412], ["O", 0.3776, 0.8014, 0.6433], ["Zn", 0.6715, 0.9071, 0.72], ["Zn", 0.4853, 0.9624, 0.6651], ["Sr", 0.0074, 0.2146, 0.925], ["O", 0.5058, 0.4102, 0.8694], ["O", 0.6197, 0.7187, 0.7245], ["O", 0.3408, 0.1686, 0.5899], ["O", 0.8229, 0.1812, 0.9601], ["O", 0.9264, 0.8347, 0.7599], ["Zn", 0.2949, 0.4648, 0.8998], ["Zn", 0.1686, 0.0725, 0.8944], ["O", 0.3271, 0.2027, 0.8297], ["O", 0.7962, 0.9709, 0.8366], ["O", 0.8765, 0.2783, 0.8888], ["O", 0.001, 0.5076, 0.9641], ["Zn", 0.2126, 0.6409, 0.6604], ["Zn", 0.1692, 0.5115, 0.9491], ["Zn", 0.6544, 0.9975, 0.6065], ["Zn", 0.3237, 0.3136, 0.9462], ["Zn", 0.0016, 0.0295, 0.7531], ["O", 0.694, 0.3509, 0.5943], ["Zn", 0.1294, 0.2895, 0.6517], ["O", 0.6554, 0.8242, 0.9626], ["O", 0.8246, 0.6708, 0.9648], ["Zn", 0.0775, 0.8091, 0.7773], ["O", 0.8381, 0.674, 0.5939], ["Zn", 0.5421, 0.3734, 0.7407], ["O", 0.959, 0.2707, 0.6318], ["Zn", 0.257, 0.1665, 0.7932], ["O", 0.3223, 0.6619, 0.5921], ["O", 0.6462, 0.5146, 0.8153], ["O", 0.2104, 0.1848, 0.6334], ["O", 0.4924, 0.49, 0.592], ["O", 0.2073, 0.6998, 0.8517], ["Sr", 0.4842, 0.0563, 0.7677], ["O", 0.776, 0.4865, 0.6877], ["O", 0.4843, 0.6147, 0.9105], ["Zn", 0.9967, 0.187, 0.7099], ["O", 0.3708, 0.8393, 0.9117], ["O", 0.246, 0.9873, 0.7845], ["Zn", 0.147, 0.9688, 0.949], ["Zn", 0.8258, 0.3543, 0.9464], ["Zn", 0.4982, 0.6535, 0.948], ["O", 0.5578, 0.0117, 0.8654], ["O", 0.1661, 0.8481, 0.5941], ["O", 0.8205, 0.1541, 0.5882], ["Sr", 0.1362, 0.7071, 0.8945], ["O", 0.5059, 0.9986, 0.964], ["Zn", 0.668, 0.9953, 0.947], ["O", 0.5174, 0.2, 0.7293], ["O", 0.2537, 0.9876, 0.8773], ["O", 0.0054, 0.5006, 0.5913], ["Sr", 0.7062, 0.3799, 0.8836], ["O", 0.4986, 0.4831, 0.9621], ["O", 0.489, 0.9958, 0.5917], ["Sr", 0.2662, 0.9246, 0.832], ["O", 0.2877, 0.6314, 0.8035], ["Zn", 0.8314, 0.0872, 0.6504], ["Zn", 0.1638, 0.4934, 0.6094], ["O", 0.0643, 0.6222, 0.7533], ["O", 0.0518, 0.825, 0.9224], ["Sr", 0.5057, 0.1837, 0.6249], ["Zn", 0.0073, 0.6669, 0.6082], ["O", 0.984, 0.0364, 0.8955], ["O", 0.9802, 0.8041, 0.6867], ["O", 0.5804, 0.4885, 0.642], ["Sr", 0.809, 0.4476, 0.7965], ["O", 0.2601, 0.499, 0.7416], ["O", 0.6739, 0.2978, 0.8358], ["Zn", 0.3267, 0.3264, 0.6068], ["Zn", 0.2322, 0.6335, 0.7674], ["Sr", 0.3198, 0.1597, 0.6999], ["O", 0.8394, 0.0504, 0.735], ["Zn", 0.9968, 0.1709, 0.6038], ["Zn", 0.3094, 0.3078, 0.8587], ["O", 0.4966, 0.7117, 0.8594], ["O", 0.1793, 0.3471, 0.9628], ["Zn", 0.5051, 0.1609, 0.9465], ["O", 0.3301, 0.1488, 0.9615], ["Zn", 0.2192, 0.3165, 0.7547], ["Zn", 0.3402, 0.8329, 0.9487], ["O", 0.9404, 0.328, 0.7181], ["O", 0.6615, 0.8342, 0.5924], ["Sr", 0.9164, 0.1825, 0.8095]]}, "definitions": "The barrier for holes is the channel's valence edge less the insulator's, and that for electrons is the insulator's conduction edge less the channel's. By our own rule, the glass's valence edge passes over one filled level for every 20 anions, which in oxides usually puts it 0.2 to 0.7 eV under the highest, and with nitrogen can put it further. Its conduction edge passes over up to as many empty levels that are spread over fewer than ten atoms.", "run_times": ["r²SCAN and HSE06 on the channel's crystal (4 atoms): 11 s on 16 vCPUs (Intel Xeon).", "melt, quench and vibrations of the glass with PET-MAD, 6 runs (130 atoms): 2,488 to 2,893 s each on 4 vCPUs (AMD EPYC).", "r²SCAN relaxation of the glass in the DFT code, 6 runs (130 atoms): 944 to 1,927 s each on 16 vCPUs (Intel Xeon).", "levels of the glass in the DFT code, once with HSE06 and twice with dielectric-dependent PBE0, 6 runs (130 atoms): 876 to 1,721 s each on 16 vCPUs (Intel Xeon).", "melt and quench of the insulator on the channel with PET-MAD, 10 runs (317 atoms): 658 to 2,556 s each on 16 vCPUs (AMD EPYC, Intel Xeon).", "r²SCAN relaxation of the stack in the DFT code, 10 runs (407 atoms): 626 to 1,497 s each on 16 vCPUs (Intel Xeon)."]}